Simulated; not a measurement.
{"formula": "AgInS2", "space_group": "I-42d", "property": "point defect", "of": {"defect": "interstitial Ag"}, "method": {"name": "HSE06 supercell at one k-point, with the atoms relaxed from where r²SCAN left them after a search in PBEsol, and corrected for its size, with r²SCAN's changes of energy in a larger supercell of 96 atoms", "program": "VASP 6.6.1, with our DFT code for the band gap and the permittivities, and pydefect 0.10.1 for the correction", "known_error": "This sort of defect wasn't checked systematically, but donors' levels deeper than 0.1 eV were 0.3 eV from measured ones on average, and anion vacancies' 0.5 eV; those tests had no larger supercell and no relaxation in the hybrid."}, "notes": ["Charges from +3 to −1 were calculated, in a supercell of 48 atoms whose images lie 10.9 Å apart. There, at one mean-value k-point, away from Γ, VASP relaxed 17 defect structures with PBEsol, and then, with r²SCAN, the best at each charge that the defect held. A relaxation stops, often at its first step in the second functional, once it is predicted to gain under 4 meV more in the first or 8 meV in the second, and that gain is counted. One that runs out of steps may have up to 50 meV left. The size correction (after Kumagai and Oba) uses a static permittivity of 9.5 to 10.1 by axis.", "Where Ag has a partly filled d or f shell, its levels are less sure, since its starting structures and spins come from semilocal functionals, and a hybrid too can misplace such a shell.", "Only its likeliest places were calculated, so a lower one may have been missed. Only the nearest neighbours are listed, so longer bonds may be left out.", "A shallow level's depth isn't the hybrid's own, since the model takes its mass and permittivity from the study in r²SCAN.", "The remaining notes are on the crystal's structure and ground state.", "r²SCAN puts Cu's and Ag's filled d levels too high, so such a compound's gap is typically 0.6 to 1.1 eV too narrow, and can close."], "caution": "Some of these results are doubtful; see the notes after them.", "structure": {"cell": {"a": 5.897, "c": 11.328}, "sites": [["Ag", "4a", 0, 0, 0], ["In", "4b", 0, 0, 0.5], ["S", "8d", 0.2618, 0.25, 0.125]], "relaxed_in": "r²SCAN", "starting_structure": "a measured one from the Crystallography Open Database"}, "values": {"host_band_gap_eV": 1.53, "stable_charges": [1, 0], "transition_levels": [{"charges": "+1/0", "above_valence_band_eV": 1.51, "below_conduction_band_eV": 0.02, "kind": "shallow donor"}]}, "ground_state": {"method": "r²SCAN", "program": "our DFT code", "energy_above_hull_meV_per_atom": 0, "magnetic_order": "none"}, "notes_on_the_results": {"notes": ["VASP then relaxed the perfect cell and two of the defect's structures in HSE06, on the same lattice. The perfect cell's atoms moved by up to 0.02 Å, which gained 0.03 eV, and the defect's structures were given the same moves beforehand. The valence-band top is the perfect cell's highest level, moved by r²SCAN's step from its k-point to the true top. The gap of 1.53 eV is HSE06's by our DFT code on r²SCAN's structure, plus the 0.06 eV by which relaxing widened it at the cell's k-point.", "With r²SCAN, VASP also relaxed the states that are stable or nearly so in a larger supercell, of 96 atoms whose images lie 13.7 Å apart, and corrected them likewise. That changed their energies by −0.03 eV at +1. HSE06 wasn't run in that cell, and its energies at those charges are given the same changes.", "As the Fermi level rises through the gap, the defect's charge goes from +1 to 0. (+1/0) is shallow: no deeper state of its electron was found, and a hydrogen-like model with a calculated band mass of 0.15 free-electron masses binds it by roughly 0.022 eV. No negative state was found to be stable in the gap.", "Counting from the valence-band top, the study from r²SCAN's energies, in HSE06's gap of 1.47 eV on r²SCAN's structure, has (+1/0) shallow, about 0.022 eV from the conduction-band bottom by a hydrogen-like model.", "At a charge of +1, it has 2 S at 2.35 Å and 1 Ag at 2.79 Å, and one Ag atom has moved 1.5 Å away from it.", "In HSE06 some of the charge is in a band at a charge of 0, so that state is left out.", "The defect's own relaxation in HSE06 gained 0.01 eV at +1.", "These further numbers aren't settled. A state at a charge of 0 isn't counted, since some of the charge is in a band. If it is counted, then by HSE06's own states, at +1 and 0, (+1/0) lies 0.68 eV inside the conduction band. The energy of so spread an electron depends on the cell. At its one k-point, the perfect crystal's lowest empty level lies 0.94 eV above the conduction-band bottom, and the electron gains up to 0.11 eV by exchange with itself."]}, "run_times": {"this_property": ["Our DFT code, r²SCAN single point (8 atoms, 75 k-points): 8 s on 4 vCPUs (Intel Xeon).", "Our DFT code, HSE06 single point with band energies (8 atoms, 75 k-points, bands at 2 k-points): 42 s on 16 vCPUs (AMD EPYC).", "Our DFT code, r²SCAN single point with band energies (8 atoms, 5×5×5 k-mesh, bands at 4 k-points): 10 s on 4 vCPUs (AMD EPYC).", "Our DFT code, r²SCAN DFPT Γ-point phonons, permittivity and Born charges with their ground state (8 atoms, 147 k-points, further k-points of its own for the field's response): 46 s on 16 vCPUs (Intel Xeon).", "pydefect, finite-size charge corrections, 18 runs: 1 to 3 s each on 4 vCPUs, summing to 37 s.", "Its runs, timed or not, include those on the perfect crystal, and the semilocal search for the defect's structures."]}}